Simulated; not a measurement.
{"formula": "Ba2Sn3O8", "space_group": "C2/m", "property": "point defect", "of": {"defect": "Sn vacancy", "site": ["Sn", "4h", 0, 0.2594, 0.5]}, "method": {"name": "r²SCAN supercell at one k-point, searched from several starting structures in PBEsol, corrected for its size, and set against HSE06's band edges", "program": "VASP 6.6.1, with our DFT code for the band edges and the permittivity, and pydefect 0.10.1 for the correction", "known_error": "This sort of defect wasn't checked systematically, but donors' levels deeper than 0.1 eV were 0.4 eV from measured ones on average, and anion vacancies' 0.6 eV; formation energies were 0.5 eV off for Schottky and Frenkel pairs, nearly all in halides, and a like calculation of neutral oxygen vacancies was 0.8 eV off."}, "notes": ["Only the nearest neighbours are listed, so longer bonds may be left out.", "The remaining notes are on the crystal's structure and ground state.", "The gap in r²SCAN is typically 20 to 30% too narrow, by our tests."], "caution": "Some of these results are doubtful; see the notes after them.", "values": {"stable_charges": null, "transition_levels": null, "formation_energy_with_fermi_level_at_valence_band_top_eV": null, "formation_energy_with_fermi_level_in_mid_gap_eV": null}, "structure": {"cell": {"a": 12.628, "b": 6.49, "c": 5.475, "beta": 110.01}, "sites": [["Ba", "4i", 0.2822, 0, 0.832], ["Sn", "2a", 0, 0, 0], ["Sn", "4h", 0, 0.2594, 0.5], ["O", "4i", 0.0914, 0, 0.4031], ["O", "4i", 0.3966, 0, 0.5215], ["O", "8j", 0.0929, 0.2169, 0.8853]], "relaxed_in": "r²SCAN", "starting_structure": "a calculated one, made by putting other elements into a structure from the Materials Project or the Crystallography Open Database and relaxing it with the learned potential PET-OMat"}, "ground_state": {"method": "r²SCAN", "program": "our DFT code", "energy_above_hull_meV_per_atom": 46, "magnetic_order": "none"}, "notes_on_the_results": {"notes": ["Charges from +4 to −4 were calculated, in a supercell of 65 atoms whose images lie 10.2 Å apart. There, at one mean-value k-point, away from Γ, VASP relaxed 81 defect structures with PBEsol, and then, with r²SCAN, the best at each charge that the defect held. A relaxation stops, often at its first step in the second functional, once it is predicted to gain under 4 meV more in the first or 8 meV in the second, and that gain is counted. One that runs out of steps may have up to 50 meV left. The size correction (after Kumagai and Oba) uses a static permittivity of 9.3 to 10.4 by axis. Of two sites it is on the one that is lowest at a charge of −4, by 2.18 eV in PBEsol. Its other charges were started only there, and on another site its levels may differ.", "The band edges are HSE06's, by our DFT code, 3.9 eV apart. Aligned by the mean electrostatic potential, HSE06's valence-band top lies 0.79 eV below r²SCAN's, and its conduction-band bottom 0.24 eV above r²SCAN's, whose gap is 2.83 eV with the supercell's settings. These values leave out spin–orbit coupling, which hardly changes the ground state's gap. Unless it is said below, a deep level stays put while those edges move, so its depth changes by that edge's shift.", "The defect's levels aren't settled, since at a charge of +3 a run didn't finish or didn't settle.", "The study goes on without counting those runs of the defect, so none of the numbers below is settled. That leaves no calculated state at a charge of +3, though one there may be stable. It may lie far lower, so any formation energy below may be far too high, and any charge beyond those that were calculated is a guess. As the Fermi level rises through the gap, the defect's charge goes from +2 to +1, then 0, then −1, then −2, then −3, then −4. (+2/+1) lies 0.52 eV above the valence-band top and 3.34 eV below the conduction-band bottom. (+1/0) lies 1.59 eV above the valence-band top and 2.27 eV below the conduction-band bottom. (0/−1) lies 1.95 eV above the valence-band top and 1.92 eV below the conduction-band bottom. (−1/−2) lies 2.35 eV above the valence-band top and 1.52 eV below the conduction-band bottom. (−2/−3) lies 2.41 eV above the valence-band top and 1.45 eV below the conduction-band bottom. (−3/−4) lies 2.56 eV above the valence-band top and 1.30 eV below the conduction-band bottom.", "At a charge of −4, its 6 nearest O (at first 2.05 to 2.21 Å away) move by 0.3 to 0.7 Å outwards. At a charge of −3, with one unpaired electron and 65% of the atoms' spin on one O, its 6 nearest O (at first 2.05 to 2.21 Å away) move by 0.3 to 0.7 Å outwards. At a charge of −2, one O atom nearby moves 1.0 Å away from the site, and then has 1 Sn at 1.97 Å and 1 Ba at 2.51 Å, while 4 other O atoms move 0.6 to 1.0 Å, and two O have formed a bond of 1.51 Å. At a charge of −1, with one unpaired electron and 92% of the atoms' spin on two O, one O atom nearby moves 1.0 Å away from the site, and then has 1 Sn at 1.97 Å and 1 Ba at 2.50 Å, while 3 other O atoms move 0.6 to 1.0 Å, and two O have formed a bond of 1.36 Å. At a charge of 0, one O atom nearby moves 2.8 Å, into the empty site, and then has 2 O at 1.47 Å.", "Formation energy, not settled: 5.65 eV with the Fermi level in mid-gap (3.54 eV at the valence-band top and −0.54 eV at the conduction-band bottom), under the conditions of growth that favour the defect most, with a chemical potential, counted from the element at 0 K, of −3.41 eV for Sn, in equilibrium with O₂ gas at 1000 K and 1 bar and solid SnO₂ from the Materials Project. Under the conditions that favour it least, it costs 3.41 eV more. Where the energy is below zero, the defect would form until it had moved the Fermi level. These energies put the crystal 46 meV per atom above its competing phases of other formulas, so it is taken as level with them, which narrows the chemical potentials' range or fixes them.", "At a charge of −1 the defect can capture a hole from the valence-band top, which frees 1.95 eV. Its luminescence isn't settled, since its levels aren't, so these numbers are only for information. The atoms then rearrange, by 11.4 amu^½ Å in mass-weighted distance, and give 1.63 eV to phonons, so the emission peaks at 0.32 eV. Of that relaxation, 0.28 eV is the correction for the cell's size, mostly for the ions' polarisation beyond it. The motion and its forces are only those within the cell. An atom moves by 1.5 Å or more, so that distance is too long if a like site lies nearer. By the forces that set off that motion, the phonons' mean energy is 19 meV, and so the Huang–Rhys factor is 87. That makes the band 0.41 eV wide at half its height in the cold, and 0.70 eV at 300 K. The two states' parabolas cross 0.02 eV up, which is the classical barrier to capture without light. Any error in HSE06's gap passes into these energies.", "At a charge of +4 at least one starting structure didn't settle, or rearranged the whole cell, and is left out. At a charge of −2 or above, the vacancy's holes can bond the anions around it in many ways. So further starting structures brought those anions together, or moved one towards the empty site. The most promising new structures, if any, were also relaxed in r²SCAN, and count where it finds them clearly lower. A still lower one isn't ruled out."]}, "run_times": {"this_property": ["Our DFT code, r²SCAN single point (13 atoms, 48 k-points): 6 s on 4 vCPUs (AMD EPYC 9R45).", "Our DFT code, HSE06 single point with band energies (13 atoms, 48 k-points, bands at 3 k-points): 82 s on 16 vCPUs (AMD EPYC).", "Our DFT code, r²SCAN single point with band energies (13 atoms, 100 k-points, bands at 4 k-points): 16 s on 4 vCPUs (AMD EPYC).", "Our DFT code, r²SCAN DFPT Γ-point phonons, permittivity and Born charges with their ground state (13 atoms, 48 k-points, further k-points of its own for the field's response): 29 s on 16 vCPUs (AMD EPYC).", "pydefect, finite-size charge corrections, 75 runs: 2 to 4 s each on 4 vCPUs, summing to 3.1 min.", "Its runs, timed or not, include those on the perfect crystal, and any on an element, but not those behind its hull of competing phases."]}}